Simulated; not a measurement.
{"formula": "SrUCl6", "space_group": "R-3", "property": "electric field gradients and quadrupole couplings", "method": {"name": "r²SCAN+U (U = 1 eV on uranium)", "program": "dft", "known_error": "In our tests on 74 crystals, none a known magnet or with a U, 83 quadrupole couplings lay typically 10% from the measured ones, but small ones can be far off, and in four salts with nearly degenerate d orbitals Fe's Mössbauer splittings were mostly 1.6 to 3 times too large."}, "notes": ["The gradients are for atoms at rest. Vzz is the tensor's principal value of largest size. A coupling is the size of eQVzz/h, for the isotope's tabulated quadrupole moment Q (Stone, IAEA, INDC(NDS)-0833, 2021).", "Spin–orbit coupling is left out, which can move the gradients at and beside U. In our tests it moved some heavy elements' by next to nothing, and Bi's in Bi₂Se₃ by over half.", "The gradients are those of the magnetic state, whose order, uneven filling of the orbitals or slight distortion can give a site a gradient or an asymmetry that the structure's symmetry forbids. Where it makes a site's atoms differ, the largest is given. An NQR line leaves out the hyperfine field of that order, which would split it.", "The remaining notes are on the crystal's structure and ground state.", "The ground state's moments on uranium are the spins alone, without the orbital moments that spin–orbit coupling brings. The real moments on uranium, and their order, may be quite different, or they may vanish.", "In our tests on UO₂, CeO₂ and CeF₃, the gap in r²SCAN+U was about 1 to 3 eV too narrow (against the measured gaps in Chen and Kaltsoyannis, J. Phys. Chem. C 126, 11426, 2022; Lukens et al., Chemical Science, 2023; and Itoh et al., Journal of Luminescence, 2009).", "With spin–orbit coupling a gap in r²SCAN+U is usually too narrow, so it needn't be nearer the real one than the gap without.", "r²SCAN+U can choose the wrong magnetic order, or give one to a crystal that really has none."], "caution": "The crystal's structure or ground state is in some doubt; see the notes after the results.", "values": {"sites": {"Sr": {"Vzz_1e21_V_per_m2": -0.36, "asymmetry": 0.0, "isotope": "87Sr", "quadrupole_coupling_size_MHz": 2.67, "highest_NQR_line_MHz": 0.445}, "U": {"Vzz_1e21_V_per_m2": null}, "Cl": {"Vzz_1e21_V_per_m2": 5.32, "asymmetry": 0.28, "Vzz_axis": "at 14° to its shortest bond (to U)", "isotope": "35Cl", "quadrupole_coupling_size_MHz": 10.5, "highest_NQR_line_MHz": 5.33}}}, "structure": {"cell": {"a": 6.745, "c": 19.366}, "sites": [["Sr", "3a", 0, 0, 0], ["U", "3b", 0, 0, 0.5], ["Cl", "18f", -0.0143, 0.3097, 0.5799]], "relaxed_in": "r²SCAN+U (U = 1 eV on uranium)", "starting_structure": "a calculated one from the Alexandria database"}, "ground_state": {"method": "r²SCAN+U", "program": "dft", "energy_above_hull_meV_per_atom": 23, "magnetic_order": "ferromagnetic", "kind_of_order_is_decided_in_this_method": false}, "notes_on_the_results": {"notes": ["In 10²¹ V/m², Vzz comes out as +3.06 (asymmetry 0.00) at U. That isn't given as a value, since the f shell may be partly filled, and this calculation can't be relied on for which of its orbitals are filled.", "By Löwdin's projections, Cl's p orbital along the axis of Vzz holds 1.72 electrons, and the two across it 1.83 each on average. These counts move charge from anions to cations, so they compare only between sites with like neighbours, and to about 0.03 electron. In our tests an imbalance of under 0.2 electron followed the gradient poorly.", "The remaining notes are on the crystal's structure and ground state.", "The magnetic order is undecided, since the lowest states are too close to rank with confidence.", "The electrons with a U may settle in several states, and this is the lowest that a search found in this cell."]}, "run_times": {"this_property": ["r²SCAN+U single point with electric field gradients (8 atoms, 200 k-points, spin-polarised): 9 s on 16 vCPUs (AMD EPYC).", "r²SCAN+U single point (8 atoms, 200 k-points, spin-polarised): 20 s on 16 vCPUs (Intel Xeon).", "Together these used 7.7 vCPU-minutes."]}}